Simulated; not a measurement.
{"formula": "Tb2Ru3Si5", "space_group": "Ibam", "property": "electric field gradients and quadrupole couplings", "method": {"name": "r²SCAN", "program": "our DFT code", "known_error": "In our tests on 74 crystals, 83 quadrupole couplings of various elements lay typically 10% from the measured ones, and within 25% four times in five, though small ones can be far off."}, "notes": ["The gradients are for atoms at rest. Vzz is the tensor's principal value of largest size. A coupling is the size of eQVzz/h, for the isotope's tabulated quadrupole moment Q (Stone, IAEA, INDC(NDS)-0833, 2021). A site's number counts its element's sites in the structure's order.", "In our tests on five metals of lanthanides with 4f in the core, each relaxed in both codes, our DFT code's and VASP's gradients at atoms other than the lanthanide and Pt differed by up to a quarter, and small ones and their asymmetries by more.", "Any hyperfine field from the 4f moments of Tb is left out.", "The remaining notes are on the crystal's structure and ground state.", "A real form can lie above another if it is made at high pressure or temperature. DFT can also misrank two forms, as r²SCAN puts rutile above anatase, and hcp Co above bcc.", "Tb is calculated as trivalent, with its 4f electrons held in the core, so their moment and levels are left out. Its PAW file is pslibrary's, regenerated with an added f projector that was set by agreement with VASP."], "caution": "Some of these results are doubtful; see the notes after them.", "values": {"sites": {"Tb": {"Vzz_1e21_V_per_m2": null}, "Ru1": {"Vzz_1e21_V_per_m2": 7.55, "asymmetry": 0.97, "isotope": "101Ru", "quadrupole_coupling_size_MHz": 84.0, "highest_NQR_line_MHz": 22.3}, "Ru2": {"Vzz_1e21_V_per_m2": 4.17, "asymmetry": 0.68, "Vzz_axis": "along c", "isotope": "101Ru", "quadrupole_coupling_size_MHz": 46.4, "highest_NQR_line_MHz": 12.9}, "Si1": {"Vzz_1e21_V_per_m2": -5.79, "asymmetry": 0.38}, "Si2": {"Vzz_1e21_V_per_m2": 3.91, "asymmetry": 0.78}, "Si3": {"Vzz_1e21_V_per_m2": -4.78, "asymmetry": 0.42}}}, "structure": {"cell": {"a": 9.604, "b": 12.097, "c": 5.591}, "sites": [["Tb", "8j", 0.2321, 0.3651, 0], ["Ru", "4a", 0, 0, 0.25], ["Ru", "8j", 0.0933, 0.6456, 0], ["Si", "4b", 0.5, 0, 0.25], ["Si", "8g", 0, 0.2086, 0.25], ["Si", "8j", 0.1674, 0.0964, 0]], "relaxed_in": "r²SCAN", "starting_structure": "a calculated one from the Materials Project"}, "ground_state": {"method": "r²SCAN", "program": "our DFT code", "energy_above_hull_meV_per_atom": 10, "magnetic_order_without_4f_moments": "none"}, "notes_on_the_results": {"notes": ["In 10²¹ V/m², Vzz comes out as +7.69 (asymmetry 0.11) at Tb. That isn't given as a value, since the 4f electrons are frozen as a round shell, which leaves out their own gradient.", "By Löwdin's projections, Ru1's d orbitals hold 7.51 electrons, and dxy + dx²−y² − (dxz + dyz)/2 − dz² is +0.13, with z along the axis of Vzz; Ru2's d orbitals hold 7.57 electrons, and dxy + dx²−y² − (dxz + dyz)/2 − dz² is −0.02, with z along the axis of Vzz. These counts move charge from anions to cations, so they compare only between sites with like neighbours, and to about 0.03 electron. A positive imbalance makes Vzz more positive, but uneven p orbitals, which aren't counted, often outweigh it.", "At Si1, Si2 and Si3, a coarser mesh of k-points may change the gradient by up to a quarter, or by 0.04 × 10²¹ V/m² where it is small.", "Where the asymmetry is near 1, Vzz's sign and axis say little.", "The remaining notes are on the crystal's structure and ground state.", "The crystal lies 10 meV per atom above another structure of this formula, one built by analogy with a form of Sm₂Ru₃Si₅, in space group P4/mnc."]}, "run_times": {"this_property": ["Our DFT code, r²SCAN single point with electric field gradients, 2 runs (20 atoms): 12 s (288 k-points) and 21 s (576 k-points) on 16 vCPUs (AMD EPYC).", "Our DFT code, r²SCAN single point (20 atoms, 288 k-points): 19 s on 16 vCPUs (AMD EPYC).", "Together these used 14 vCPU-minutes."]}}